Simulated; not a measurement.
{"formula": "TiNb2Ge6", "space_group": "C222", "property": "optical response and colour of a metal", "method": {"name": "r²SCAN", "program": "dft", "known_error": "In our tests on 21 metals, its reflectance near 633 nm missed the measured one by 4 percentage points in the median, but by 19 to 28 in copper, TiN and AuAl₂, and in an earlier test by 38 in VN."}, "notes": ["The spectrum is that of independent particles, without local fields or spin–orbit coupling. The free electrons' damping isn't calculated, but taken as 0.1 eV. The transitions between bands are smeared by 0.1 eV, and their lifetimes, which would smooth peaks and dips, are left out.", "A reflectance is a flat surface's at normal incidence, and the colour is that of its mirror reflection in daylight. They and ε are means over polarisations. The film is free-standing and has that mean ε, and the sunlight is AM1.5G. The sphere is far smaller than the wavelength, and a value for a range is a mean over photon energy.", "The lowest plasmon is taken as the first energy at which ε₁ rises through zero with an ε₂ under 2, or under 5 if that zero is sharp. The strongest peak of energy loss can lie far higher. Over 8 eV ε₁ often grazes zero, so the plasmon can be many eV wide, and another zero could have counted. Its energy hasn't been tested against measurement."], "values": {"unscreened_plasma_energy_of_free_electrons_eV": 3.67, "least_unscreened_plasma_energy_over_polarisations_eV": 3.5, "polarisation_of_plasmon_and_onset": "along c", "lowest_plasmon_eV": 19.13, "interband_onset_eV": null, "reflectance_percent": {"450 nm": 57, "550 nm": 58, "633 nm": 58, "650 nm": 57}, "permittivity_at_633_nm": {"ε1": 15, "ε2": 34}, "interband_ε2": {"0.5 eV": 39, "0.75 eV": 31, "1 eV": 26, "1.25 eV": 24, "1.5 eV": 24, "2 eV": 34, "3 eV": 22, "5 eV": 17}, "colour_CIELAB": {"L*": 80, "a*": 0, "b*": 1, "C*": 1}, "sunlight_absorbed_by_an_opaque_piece_percent": 44, "daylight_through_a_10_nm_film_percent": 13, "width_of_hyperbolic_range_eV": 0.0, "absorption_of_a_small_sphere_in_water_um2_per_um3": {"400 to 700 nm": 8.4, "700 to 1350 nm": 3.5}, "mean_interband_ε2_from_800_to_2500_nm": 27}, "structure": {"cell": {"a": 4.949, "b": 8.597, "c": 6.777}, "sites": [["Ti", "2a", 0, 0, 0], ["Nb", "4k", 0.25, 0.25, 0.6669], ["Ge", "4g", 0, 0.3397, 0], ["Ge", "8l", 0.2509, 0.0818, 0.3319]], "relaxed_in": "r²SCAN", "starting_structure": "a calculated one from the Alexandria database"}, "ground_state": {"method": "r²SCAN", "program": "dft", "energy_above_hull_meV_per_atom": 10, "magnetic_order": "none"}, "notes_on_the_results": {"notes": ["The free electrons' plasma energy is 3.67 eV (3.5 along a, 3.5 along b and 4.0 along c). The plasmon is given for light polarised along c, where the crystal conducts best. That polarisation's ε₁ first rises through zero at 0.73 eV, but with an ε₂ of 32 that is too damped to count as a plasmon. The lowest zero that is sharp, or has little loss, is the plasmon at 19.13 eV.", "Up to 8 eV, the mean ε₂ of the transitions between bands has a local peak of 34 at 2.0 eV. For light polarised along c, the ε₂ of the transitions between bands is already over 1 at 0.3 eV, the lowest energy that is looked at, so no onset is given. A clear window, in which it stays under 1 just above the plasmon, is looked for only where the plasmon lies under 5 eV.", "At 633 nm, depending on the polarisation, it reflects 61% along a, 59% along b and 53% along c, a contrast of 8 points.", "The absorption of a small sphere of it in water has no strong, clear peak between 0.5 and 5 eV, but rises to 30 μm² per μm³ by 5 eV. The sphere's plasmon needs ε₁ near −3.5 and a small ε₂.", "From 4.50 eV to 5.42 eV, ε₁ is negative for one polarisation and positive for another, and that is the widest of several such stretches. But to count as hyperbolic it has to be larger in size than ε₂ in both, and no such range is 0.05 eV wide. Within that stretch it comes nearest at 4.80 eV, where ε is 0.98 + 15i along a, 2.1 + 15i along b and −6.7 + 20i along c."]}, "run_times": {"this_property": ["r²SCAN single point with independent-particle optics (9 atoms, 480 k-points, 59 empty bands): 61 min on 4 vCPUs (AMD EPYC)."]}}